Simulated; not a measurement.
{"formula": "NaMg3Al6Si6O18(BO3)3(OH)4", "space_group": "R3m", "property": "elastic stiffness", "method": {"name": "r²SCAN, from the stresses under strains of about 1% with the atoms relaxed, at 0 K", "program": "dft", "known_error": "In our tests of r²SCAN on semiconductors and insulators without moments, the bulk modulus was typically 6% from the measured one (167 crystals), and the shear modulus 4%, mostly too high (57)."}, "notes": ["The constants are the independent ones, in Voigt's notation, with x along a and y in the plane of a and b.", "The first three moduli are a polycrystal's, as Hill's means of Reuss's and Voigt's bounds, and they give the sound speeds and the Debye temperature. The hydrostatic bulk modulus is a single crystal's, in the limit of zero pressure. The minimum conductivity is Cahill's estimate of what vibrations alone would carry in the same solid fully disordered, at high temperature, and isn't the crystal's.", "An elastically stable crystal can still have unstable vibrations.", "The remaining notes are on the crystal's structure and ground state.", "The gap in r²SCAN is typically 20 to 30% too narrow, by our tests."], "structure": {"cell": {"a": 15.968, "c": 7.185}, "sites": [["Na", "3a", 0, 0, 0.0007], ["Mg", "9b", 0.0632, 0.9368, 0.6303], ["Al", "18c", 0.0352, 0.405, 0.3109], ["H", "3a", 0, 0, 0.3476], ["H", "9b", 0.1346, 0.8654, 0.8797], ["Si", "18c", 0.0018, 0.1923, 0.259], ["B", "9b", 0.2233, 0.7767, 0.47], ["O", "3a", 0, 0, 0.4801], ["O", "9b", 0.0925, 0.9075, 0.1688], ["O", "9b", 0.1351, 0.8649, 0.7453], ["O", "9b", 0.2405, 0.7595, 0.8562], ["O", "9b", 0.2716, 0.7284, 0.4459], ["O", "18c", 0.0093, 0.1984, 0.4809], ["O", "18c", 0.0483, 0.3811, 0.8422], ["O", "18c", 0.1228, 0.3952, 0.4809]], "relaxed_in": "r²SCAN", "starting_structure": "a calculated one from the Materials Cloud three-dimensional crystals database, as copied in the data set Massive Atomic Diversity"}, "values": {"bulk_modulus_GPa": 128, "shear_modulus_GPa": 81.3, "young_modulus_GPa": 201, "poisson_ratio": 0.24, "elastically_stable": true, "elastic_constants_GPa": {"C11": 317, "C12": 107, "C13": 49.2, "C33": 176, "C44": 60.8, "C14": -11.8}, "density_g_per_cm3": 3.01, "hydrostatic_bulk_modulus_GPa": 120, "bulk_modulus_bounds_GPa": [120, 136], "shear_modulus_bounds_GPa": [77.2, 85.5], "universal_anisotropy_index": 0.67, "bulk_over_shear_modulus": 1.57, "young_moduli_along_x_y_z_GPa": [270, 270, 164], "linear_compressibilities_along_x_y_z_per_TPa": [1.82, 1.82, 4.67], "longitudinal_sound_speed_km_per_s": 8.86, "transverse_sound_speed_km_per_s": 5.2, "mean_sound_speed_km_per_s": 5.76, "debye_temperature_K": 802, "minimum_lattice_thermal_conductivity_W_per_m_K": 2.3}, "measured": ["Measured: density 3.027 g/cm³ (dravite, rhombohedral, 298 K).", "Measured: density 3.06 g/cm³ (dravite tourmaline).", "Measured: density 3.004 g/cm³ (dravite, X-ray density)."], "ground_state": {"method": "r²SCAN", "program": "dft", "energy_above_hull_meV_per_atom": 0, "magnetic_order": "none"}, "run_times": {"this_property": ["r²SCAN relaxation in a fixed cell for the elastic constants, 5 runs (54 atoms, 54 k-points): from 34 s (4 steps) to 84 s (6 steps) on 16 vCPUs (AMD EPYC), summing to 5.6 min."]}}